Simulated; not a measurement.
{"step": "CH3C(O)2CHC(CH3)O* → acac* + O*", "abbreviations": {"acac": "acetylacetonate, C5H7O2"}, "face": "Mo(111)", "about": "Part of a network of reactions for the thermal atomic layer deposition of Mo on itself. The slab was cut from the crystal at rev-vdW-DF2's lattice (a = 3.149 Å), and is 9.7 Å thick, with its lowest 50% of atoms held. In rev-vdW-DF2 its surface energy is 8% above that of the lowest face that was tried, (110). In rev-vdW-DF2's tests of this slab with Cl, CO and an adatom, a finer k-mesh than the energies' moved an energy of adsorption by up to 0.03 eV (1.5%), a wider cell (where the site was the same) by 0.010 eV (0.6%), and more held layers by 0.06 eV (3.7%), where the percentages are of those energies' mean size.", "method": "Plane-wave PAW DFT in our DFT code. rev-vdW-DF2 made the structures and vibrations, from starts that learned potentials proposed, and r²SCAN+rVV10, optB88-vdW and RPBE are single points on those structures. optB88-vdW is close kin to rev-vdW-DF2, so their agreement shows little, and RPBE has no dispersion, so it binds large fragments too weakly. A star marks what is adsorbed. Each fragment is alone in its cell on a clean face, where a film that grows is crowded and rough. Energies are electronic, with no zero-point energy unless they say so. The slab is Mo84, with its lowest 42 atoms held, in a cell of 1.20 nm² by 27.5 Å, with a dipole correction. Its k-mesh is 2×2 shifted for structures and 3×3 shifted for energies, which are extrapolated from a Gaussian smearing of 0.2 eV. Each energy had a search for lower electronic states. rev-vdW-DF2's also tested for a magnet, and the other methods have spin only where it found one. Wavenumbers are with the slab held still, so by the reduced mass the stretch of a bond to one of its atoms is too low, by up to about half where that atom is much the lighter. Reactants and products are each at their lowest found, and apart, from runs that aren't among those timed here. Atoms count as bonded within 1.22 times the sum of their covalent radii plus 0.1 Å, and hollows of different stacking aren't told apart.", "search": "The learned potential PET-MAD began 18 scans and 40 guesses with the bonds half made, and refined the lowest, which it also tried at 24 other places. Another learned potential climbed from 32 copies of the lowest tops. DFT tried 3 of the lowest paths, and a lower one may exist. Moves between sites and conformers are taken to be faster than the step. One calculator jumped between all these structures, which is the likely cause of any warning on its trajectory's energy.", "known_errors": ["Against 15 barriers of small molecules on Ru, Rh, Ir and NiAl, derived from measurements (three are those of functionals that match molecular beams, one of them RPBE), the mean absolute error was 0.41 eV (46% of the mean size) in rev-vdW-DF2, 0.50 (55%) in r²SCAN+rVV10, 0.35 (39%) in optB88-vdW and 0.16 (18%) in RPBE. On average rev-vdW-DF2 put the 7 from the gas 0.56 eV (77%) too low, the 5 splittings on the surface 0.29 eV (31%) too low and the 3 recombinations 0.28 eV (22%) too high. In rev-vdW-DF2, 29 differences between them of over 0.2 eV (0.87 on average) were 58% off, and 86% had the right sign. So rev-vdW-DF2 missed our pass mark (0.2 eV and 25%, with differences under 50% off and 85% right in sign). RPBE met it. Trends between faces are barely tested. No measured case had a halogen, a precursor or a large ligand, or was on Mo or a silicide.", "A random 162 steps were searched again on PET-MAD alone, about three times as hard and from another seed. In rev-vdW-DF2 its top was over 0.1 eV lower (about 14% of a typical barrier) in 24, and that much higher in 11. Only 10 of the lower ones were converged saddles that lead to the products, and those were at most 0.5 eV lower.", "As a test of the program alone, VASP made r²SCAN+rVV10 single points on the same structures for 1099 steps of smaller fragments without spin. Its barriers differed from our DFT code's by a mean 0.004 eV (0.6% of their mean size), and by at most 0.03."], "outcome": "The top is a saddle that was converged on DFT's forces, with a negative curvature along its mode. DFT relaxations from its two sides gave the structures before and after it. Those could stop at 0.05 eV/Å, so either may be a shelf and no true minimum.", "top_above_the_reactants_eV": {"rev-vdW-DF2": 0.41, "r²SCAN+rVV10": 0.41, "optB88-vdW": 0.41, "RPBE": 0.67, "range": "0.26 eV, 55% of their mean size (0.00 eV without RPBE)"}, "reaction_energy_eV": {"rev-vdW-DF2": -0.74, "r²SCAN+rVV10": -0.72, "optB88-vdW": -0.72, "RPBE": -0.61, "range": "0.13 eV, 19% of their mean size (0.02 eV without RPBE)", "signs": "agree"}, "rates": {"about": "By transition-state theory, at kT/h over the highest in free energy of the top and the two sides, with no tunnelling, diffusion or count of equivalent paths. Where two fragments meet, a constant is per site, and is to be multiplied by both coverages. The adsorbate's atoms vibrate harmonically on a rigid slab, with imaginary modes and those under 50 cm⁻¹ raised to that, which understates the entropy of what is loosely bound.", "°C": [200, 300, 400], "forward": {"rev-vdW-DF2_zero_point_change_to_the_top_eV": -0.06, "rev-vdW-DF2_prefactor_over_the_top_at_300_°C_per_s": "1.5e+13", "log10_rate_constant_per_s": {"rev-vdW-DF2": [9.4, 10.1, 10.6], "r²SCAN+rVV10": [9.3, 10.0, 10.6], "optB88-vdW": [9.3, 10.1, 10.6], "RPBE": [6.5, 7.7, 8.6], "range": [2.9, 2.4, 2.0], "range_without_RPBE": [0.1, 0.1, 0.0]}}, "backward": {"rev-vdW-DF2_zero_point_change_to_the_top_eV": -0.01, "rev-vdW-DF2_prefactor_over_the_top_at_300_°C_per_s": "3.0e+12", "log10_rate_constant_per_s": {"rev-vdW-DF2": [0.4, 2.5, 4.0], "r²SCAN+rVV10": [0.5, 2.6, 4.1], "optB88-vdW": [0.6, 2.7, 4.2], "RPBE": [-1.1, 1.3, 3.0], "range": [1.7, 1.4, 1.2], "range_without_RPBE": [0.2, 0.2, 0.2]}}}, "in_rev-vdW-DF2": {"apart": {"CH3C(O)2CHC(CH3)O*": "C to 1 Mo (×2); H to 1 Mo; C to 2 Mo; O to 2 Mo (×2); O to 1 Mo", "acac*": "C to 2 Mo (×2); O to 2 Mo (×2); C to 1 Mo", "O*": "O to 4 Mo"}, "along_the_path": {"before": {"eV_against_the_top_on_the_structures_mesh": -0.17, "parting_C9–O14_Å": 1.48, "bonded": "C to 2 Mo; O to 2 Mo (×2); C to 1 Mo; O to 3 Mo"}, "top": {"eV_against_the_top_on_the_structures_mesh": 0.0, "parting_C9–O14_Å": 1.89, "bonded": "C to 2 Mo; O to 2 Mo (×2); C to 1 Mo; O to 3 Mo"}, "after": {"eV_against_the_top_on_the_structures_mesh": -0.18, "parting_C9–O14_Å": 2.44, "bonded": "C to 2 Mo; O to 2 Mo (×2); C to 1 Mo; O to 4 Mo"}}, "at_the_top": {"bonds_to_the_slab_Å": {"C5–Mo(s)": [2.48, 2.53], "O6–Mo(s)": [2.14, 2.19], "C7–Mo(s)": [2.23], "O14–Mo(s)": [2.12, 2.14, 2.16], "O15–Mo(s)": [2.15, 2.28]}, "own_bonds_Å": {"C1–C5": 1.51, "C5–O6": 1.38, "C5–C7": 1.44, "C7–C9": 1.48, "C9–C10": 1.5, "C9–O15": 1.33}, "bader_charge_e": -2.24, "bader_charges_e": {"C1": 0.04, "C5": 0.38, "O6": -1.12, "C7": -0.22, "C9": 0.79, "C10": 0.03, "O14": -1.06, "O15": -1.17}, "work_function_eV": {"clean": 4.27, "with_it": 3.67}, "d_band_centre_of_the_bonded_atoms_when_clean_eV": -0.17, "largest_move_of_a_slab_atom_Å": 0.15, "wavenumbers_cm-1": "254i 122 129 144 176 178 201 214 225 270 297 307 383 403 414 433 476 532 552 600 679 798 862 951 977 983 999 1105 1189 1219 1238 1348 1349 1373 1392 1407 1415 1419 2855 2923 2924 2941 2986 2998 3024", "structure_Å": "C1 0.00 0.00 2.64; H2 0.16 -1.00 2.18; H3 0.99 0.45 2.79; H4 -0.48 -0.15 3.62; C5 -0.88 0.87 1.77; O6 -2.00 0.22 1.33; C7 -0.79 2.30 1.91; H8 -0.01 2.63 2.62; C9 -1.87 3.29 1.86; C10 -2.91 3.32 2.95; H11 -3.75 3.99 2.70; H12 -3.30 2.31 3.14; H13 -2.44 3.69 3.88; O14 -2.98 2.66 0.47; O15 -1.50 4.47 1.38; Mo(s) -1.16 0.12 -0.63; Mo(s) 0.49 2.09 0.10; Mo(s) -3.72 0.70 0.06; Mo(s) -2.01 2.60 -1.45; Mo(s) -4.70 3.13 -0.69; Mo(s) -0.35 4.60 -0.60; Mo(s) -3.00 5.18 0.00"}}, "run_times": ["a search for a fragment's poses with the learned potential PET-MAD (99 atoms): 651 s on 16 vCPUs (Intel Xeon).", "a search for a step's saddles with the learned potential PET-MAD (99 atoms): 927 s on 16 vCPUs (Intel Xeon).", "rev-vdW-DF2 search for a saddle and its ends in our DFT code, with the learned potential PET-MAD choosing the steps, 2 runs (99 atoms): 1,088 to 1,097 s each on 16 vCPUs (Intel Xeon).", "rev-vdW-DF2 relaxation of a slab in our DFT code (84 atoms): 71 s on 16 vCPUs (Intel Xeon).", "rev-vdW-DF2 single point on a slab in our DFT code, with a search for lower electronic states, 3 runs (84 to 99 atoms): 73 to 595 s each on 16 vCPUs (AMD EPYC, Intel Xeon).", "r²SCAN+rVV10 single point on a slab in our DFT code, with a search for lower electronic states, 2 runs (84 to 99 atoms): 220 to 256 s each on 16 vCPUs (AMD EPYC).", "optB88-vdW single point on a slab in our DFT code, with a search for lower electronic states, 2 runs (84 to 99 atoms): 70 to 157 s each on 16 vCPUs (AMD EPYC).", "RPBE single point on a slab in our DFT code, with a search for lower electronic states, 2 runs (84 to 99 atoms): 80 to 124 s each on 16 vCPUs (AMD EPYC, Intel Xeon).", "searches for saddles and their ends with a learned potential, and not DFT (99 atoms): 29 s on one shared H100.", "rev-vdW-DF2 force constants of an adsorbate by finite differences in our DFT code, 3 runs (99 atoms): 701 to 891 s each on 16 vCPUs (AMD EPYC)."]}